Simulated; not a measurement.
{"formula": "Eu4Cd2TlPb", "space_group": "P4/mmm", "property": "orbital make-up of the electronic states", "method": {"name": "r²SCAN, with Löwdin's projections of the states", "program": "our DFT code", "known_error": "In our tests on 61 crystals, our DFT code and VASP agreed within 0.05 eV on a centre and 1 point on a share nine times in ten, but another choice of orbitals often changes a share by 10 to 60% of itself, and typically moves a centre by 0.1 eV, or by 0.3 for an early metal's d and 0.7 for a metal's p."}, "notes": ["Our DFT code projects the states on free atoms' orbitals, made orthogonal by Löwdin's method, and our own script averages over energy, so counts and shares are approximate.", "A shell's centre is the mean energy of the middle 80% of its filled states, over all its element's atoms, and its marks are the means around their 10% and 90% points. Its count includes its share of the bonds, so a formally empty shell has one too.", "In our tests against measurement (in arXiv:1505.05245 and arXiv:2007.11150), r²SCAN put the d states of Zn and Cd 1.6 to 3.2 eV too high.", "Energies are from the Fermi level, and states are counted down to −12 eV, or −17 for Eu 5d, Cd 4d, Tl 6s, Tl 6p, Pb 6s and Pb 6p. A shell may have gaps between its marks, so its centre is a mean and needn't be a level. Weight in a distant band can pull a mark far out, and the centre too.", "Densities of states are of both spins, and are converged to about 5%, except beside narrow peaks and in dips. Those at the Fermi level are averaged over about 0.1 eV, so beside a steep edge they take in its tail.", "The rest of the states lies in shells that aren't named, such as most elements' outer s, or in no orbital, as between the atoms. Most metals' empty p shells aren't projected on, so their neighbours' counts and shares take in part of that weight.", "The d shell of Eu is wide enough to take in part of the neighbours' states, so its weight in the filled states and at the Fermi level can be too high.", "These states are calculated without spin–orbit coupling, which would split Eu 4f, Pb 6p and Tl 6p.", "The remaining notes are on the crystal's structure and ground state.", "r²SCAN puts Eu's filled 4f levels too high, which narrows the gap of a compound of divalent Eu or closes it, and its volume can be 5% too small.", "r²SCAN can choose the wrong magnetic order in a metal."], "caution": "The crystal's structure or ground state is in some doubt; see the notes after the results.", "structure": {"cell": {"a": 5.575, "c": 7.9}, "sites": [["Eu", "4i", 0, 0.5, 0.2522], ["Cd", "1a", 0, 0, 0], ["Cd", "1d", 0.5, 0.5, 0.5], ["Tl", "1b", 0, 0, 0.5], ["Pb", "1c", 0.5, 0.5, 0]], "relaxed_in": "r²SCAN", "starting_structure": "a calculated one from the Open Quantum Materials Database"}, "values": {"filled_shells": {"Eu 5d": {"electrons_per_atom": 1.6, "centre_eV": -2.15, "lower_mark_eV": -6.7, "upper_mark_eV": -0.4}, "Eu 4f": {"electrons_per_atom": 6.9, "centre_eV": -0.39, "lower_mark_eV": -0.5, "upper_mark_eV": -0.3}, "Cd 4d": {"electrons_per_atom": 9.9, "centre_eV": -9.12, "lower_mark_eV": -9.2, "upper_mark_eV": -9.1}, "Tl 6s": {"electrons_per_atom": 1.3, "centre_eV": -6.68, "lower_mark_eV": -7.0, "upper_mark_eV": -4.9}, "Tl 6p": {"electrons_per_atom": 2.4, "centre_eV": -1.29, "lower_mark_eV": -3.6, "upper_mark_eV": -0.3}, "Pb 6s": {"electrons_per_atom": 1.5, "centre_eV": -8.51, "lower_mark_eV": -9.0, "upper_mark_eV": -7.1}, "Pb 6p": {"electrons_per_atom": 3.0, "centre_eV": -1.56, "lower_mark_eV": -3.4, "upper_mark_eV": -0.5}}, "states_at_the_fermi_level_per_eV_per_atom": 0.57, "mean_states_per_eV_per_atom_in_ranges_from_the_fermi_level": {"−1.5 to 0 eV": 2.91, "−0.3 to 0 eV": 1.31, "0 to 0.3 eV": 0.41, "0 to 1.5 eV": 0.59}, "shares_at_the_fermi_level_percent": {"Eu 4f": 35, "Eu 5d": 30, "Tl 6p": 17, "Pb 6p": 8, "Pb 6s": 1, "Tl 6s": 1, "the rest": 9}, "states_at_the_fermi_level_per_eV_per_atom_of_its_element": {"Eu 5d": 0.34, "Eu 4f": 0.4, "Cd 4d": 0.005, "Tl 6s": 0.031, "Tl 6p": 0.75, "Pb 6s": 0.031, "Pb 6p": 0.34}}, "ground_state": {"method": "r²SCAN", "program": "our DFT code", "energy_above_hull_meV_per_atom": 0, "magnetic_order": "antiferromagnetic"}, "notes_on_the_results": {"notes": ["Within 1.5 eV of the Fermi level the density of states, per eV and atom and averaged over about 0.1 eV, is highest (15.03) at −0.40 eV. It stays above half of that from −0.47 to −0.28 eV. Within 1.5 eV of the Fermi level it is lowest (0.40) at +0.15 eV.", "The remaining notes are on the crystal's structure and ground state.", "In its magnetic order, a distortion strains the crystal by up to 0.3%, which is averaged out in the structure that is given.", "Spin–orbit coupling takes the ground state's density of states at the Fermi level from 0.57 to 0.77 per eV per atom. So large a change may come from a sharp peak, and is then unreliable."]}, "run_times": {"this_property": ["Our DFT code, r²SCAN single point with density of states (16 atoms, 5×5×5 k-mesh, 9×9×9 k-mesh for the density of states, spin-polarised): 61 s on 16 vCPUs (AMD EPYC)."]}}